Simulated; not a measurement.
{"formula": "SrHBr", "space_group": "P4/nmm", "property": "lattice thermal conductivity", "of": {"temperature_K": 300}, "method": {"name": "the phonons' Boltzmann equation with three-phonon, four-phonon and isotope scattering, and wave-like tunnelling between branches, on forces from r²SCAN", "program": "The DFT code, phono3py 4.13 and FourPhonon 1.3, with our own scripts for the force constants", "known_error": "In our test of r²SCAN near 300 K on 44 crystals that are bonded in three dimensions, it lay typically 13% above single crystals' measured values and 50% above polycrystals', and one in ten was off by a factor of 2. None of those was a metal or a magnet, or held hydrogen."}, "notes": ["The conductivity is a mean over directions, for the perfect lattice as it is at 0 K, whether or not that survives to this temperature.", "The force constants were fitted to the forces in 108 randomly displaced supercells, with Born charges found by perturbation theory with r²SCAN.", "The strongest bonds set the cubic forces' share, which says little of a loosely held atom.", "The carriers' medians are weighted by the heat that each mode carries, and that of the free path needn't be the product of the other two. These medians follow whichever modes still carry the heat, so more scattering can raise them.", "Branches are counted from the lowest at each wavevector.", "The phonons' mesh has 2,025 wavevectors, and a listed mode's share of the heat is that of all its equivalent wavevectors together. The modes nearest Γ also stand for the longer waves that the mesh misses, so their shares, and those of the lowest frequencies, depend on the mesh. The four-phonon rates are sampled at random, so the lifetime and share of a mode that is scattered mostly that way can be far off.", "Tunnelling between branches is in the conductivity, and is left out of the shares of the heat and of the medians.", "Hydrogen's zero-point motion is large, and its effect on the force constants is left out. In our test, r²SCAN gave LiH 1.5 times its measured conductivity, and NaH 3 times a pressed pellet's.", "Wavevectors q are in the reciprocal axes of the conventional cell.", "The remaining notes are on the crystal's structure and ground state.", "The gap in r²SCAN is typically 20 to 30% too narrow, by our tests."], "structure": {"origin_choice": 2, "cell": {"a": 4.225, "c": 7.329}, "sites": [["Sr", "2c", 0.25, 0.25, 0.1866], ["H", "2a", 0.75, 0.25, 0], ["Br", "2c", 0.25, 0.25, 0.6531]], "relaxed_in": "r²SCAN", "starting_structure": "a calculated one from the Materials Project"}, "values": {"conductivity_W_per_m_K": 3.4, "conductivity_by_axis_W_per_m_K": {"a": 4.0, "b": 4.0, "c": 2.4}, "isotopically_pure_conductivity_W_per_m_K": 3.5, "conductivity_in_100_nm_grains_W_per_m_K": 2.9, "conductivity_by_axis_within_one_100_nm_grain_W_per_m_K": {"a": 3.3, "b": 3.3, "c": 2.1}, "frequency_below_which_heat_is_carried_in_100_nm_grains_cm-1": {"50%": 81, "90%": 115}, "percent_of_heat_by_the_lowest_three_branches_in_100_nm_grains": 46, "lattice_thermal_diffusivity_mm2_per_s": 2.4, "isochoric_heat_capacity_MJ_per_m3_K": 1.43, "heat_carriers": {"median_free_path_nm": 9.9, "median_speed_km_per_s": 1.9, "median_lifetime_ps": 5.7, "percent_of_heat_capacity_that_carries_half_the_heat": 7.5}, "frequency_below_which_heat_is_carried_cm-1": {"50%": 76, "90%": 113}, "percent_of_heat_by_frequency_cm-1": {"0 to 20": 7, "20 to 40": 14, "40 to 60": 14, "60 to 80": 19, "80 to 100": 24, "100 to 120": 16, "120 to 140": 3, "over 140": 2}, "percent_of_heat_by_branch": {"1": 16, "2": 15, "3": 21, "4": 8, "5": 11, "6": 11, "7 to 18": 18}, "modes_that_carry_the_most_heat": [{"branch": 3, "at": "q = (1/15, 0, 0)", "equivalent_wavevectors": 4, "frequency_cm-1": 21, "speed_km_per_s": 4.0, "lifetime_ps": 63, "percent_of_heat": 3.6}, {"branch": 1, "at": "q = (1/15, 1/15, 0)", "equivalent_wavevectors": 4, "frequency_cm-1": 18, "speed_km_per_s": 2.4, "lifetime_ps": 95, "percent_of_heat": 1.6}, {"branch": 3, "at": "q = (1/15, 0, 1/9)", "equivalent_wavevectors": 8, "frequency_cm-1": 29, "speed_km_per_s": 4.0, "lifetime_ps": 16, "percent_of_heat": 1.4}, {"branch": 2, "at": "q = (1/15, 1/15, 1/9)", "equivalent_wavevectors": 8, "frequency_cm-1": 22, "speed_km_per_s": 2.4, "lifetime_ps": 33, "percent_of_heat": 1.0}, {"branch": 1, "at": "q = (1/15, 0, 0)", "equivalent_wavevectors": 4, "frequency_cm-1": 13, "speed_km_per_s": 2.5, "lifetime_ps": 40, "percent_of_heat": 0.9}, {"branch": 3, "at": "q = (2/15, 1/15, 1/9)", "equivalent_wavevectors": 16, "frequency_cm-1": 52, "speed_km_per_s": 3.8, "lifetime_ps": 6.4, "percent_of_heat": 0.8}, {"branch": 2, "at": "q = (1/15, 0, 1/9)", "equivalent_wavevectors": 8, "frequency_cm-1": 19, "speed_km_per_s": 2.5, "lifetime_ps": 19, "percent_of_heat": 0.7}, {"branch": 2, "at": "q = (1/15, 0, 0)", "equivalent_wavevectors": 4, "frequency_cm-1": 14, "speed_km_per_s": 2.6, "lifetime_ps": 27, "percent_of_heat": 0.7}], "heat_capacity_weighted_anharmonic_linewidth_percent_of_frequency": 2.7, "cubic_forces_at_classical_thermal_displacements_percent_of_harmonic": 19, "four_phonon_percent_of_heat_carrying_phonons_scattering": 22, "tunnelling_percent_of_conductivity": 3}, "ground_state": {"method": "r²SCAN", "program": "dft", "energy_above_hull_meV_per_atom": 0, "magnetic_order": "none"}, "notes_on_the_results": {"notes": ["The conductivity would be 35% higher without four-phonon scattering, and 3% lower in the relaxation-time approximation.", "Our own correction for the longest sound waves, which phono3py's mesh samples poorly, gives 5% of the conductivity.", "The grains' walls are taken to scatter every phonon. The conductivity in grains includes 0.12 W/(m K) of tunnelling, which was calculated again with the walls' scattering added to the modes' widths. The values by axis within one grain include tunnelling.", "Tunnelling isn't calculated again for the mean values without four-phonon scattering and with one isotope of each element, but is held at 0.12 W/(m K).", "By the fitted force constants, the lowest optical mode at Γ is 87 cm⁻¹, moving the atoms mostly perpendicular to c, with 56% of its kinetic energy on Br and 44% on Sr; and the lowest mode of the waves that double the cell, at Z, is 47 cm⁻¹, moving the atoms mostly perpendicular to c, with 71% of its kinetic energy on Sr and 28% on Br. A mode can be low because its atoms are heavy, so these shares needn't show which atom is held most loosely.", "A separate calculation of its harmonic spectrum, by frozen waves, found no imaginary mode at its own wavevectors."]}, "run_times": {"this_property": ["Drawing of randomly displaced supercells: 1 s on 4 vCPUs (Intel Xeon).", "r²SCAN single point, 112 runs: from 5 s (18 atoms, 2×2×2 k-mesh) to 17 s (30 atoms, 2×2×2 k-mesh) on 4 vCPUs, summing to 18 min.", "r²SCAN DFPT permittivity and Born charges with their ground state (6 atoms, 64 k-points, further k-points of its own for the field's response): 9 s on 4 vCPUs (AMD EPYC).", "phono3py and FourPhonon, phonon Boltzmann transport with three-phonon scattering and randomly sampled four-phonon processes, after a fit of force constants to given forces (6 atoms, 2,025 three-phonon q-points): 4.4 min on 16 vCPUs (AMD EPYC).", "Together these used 2.4 vCPU-hours."]}}